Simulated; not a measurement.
{"formula": "KSnAs", "space_group": "P6_3mc", "property": "Seebeck coefficient against doping and temperature", "of": {"carriers": "electrons"}, "method": {"name": "Boltzmann equation at a constant relaxation time, on r²SCAN's bands with spin–orbit coupling and without rVV10", "program": "The DFT code and BoltzTraP2 26.3.1", "known_error": "In our tests on 18 doped crystals with gaps under 1 eV in r²SCAN, it missed 76 measured coefficients by 24 μV/K in the median, and nine in ten by under 100. Our checks add no k-points between the lines that a note describes, so a value can occasionally be off by several times what they show, above all where many bands cross near an edge, as in a supercell."}, "notes": ["Each mass is that of one parabolic band with as many electrons and the same conductivity or Seebeck coefficient. Those are of the electrons alone, and count the undoped crystal's own among them.", "The values without an axis are for grains of all orientations side by side.", "While one sign of carrier conducts, the coefficient depends on how the relaxation time changes with energy, and not on its length. The second set of values has scattering in proportion to the density of states, which in doped crystals missed measurements by more, nearly always falling short, and sometimes had the wrong sign.", "Doping only moves the Fermi level in the static crystal's bands, which is crude at 10²¹ per cm³. Phonon drag and polarons are left out, and whether the crystal can be so doped or so heated isn't calculated."], "caution": "Some of these results are doubtful; see the notes after them.", "values": {"net_doping_per_cm3": [1e+18, 1e+19, 1e+20, 1e+21], "seebeck_coefficient_microvolt_per_K": {"300 K": [-232, -110, -111, -42], "600 K": [-434, -277, -188, -80], "900 K": [-474, -401, -249, -113]}, "seebeck_coefficient_with_scattering_by_density_of_states_microvolt_per_K": {"300 K": [-179, -27, 49, -23], "600 K": [-286, -106, 21, -31], "900 K": [-355, -194, -37, -30]}, "seebeck_coefficient_by_axis_microvolt_per_K": {"a": {"300 K": [-235, -113, -112, -43], "600 K": [-440, -282, -190, -83], "900 K": [-552, -408, -253, -117]}, "c": {"300 K": [-223, -100, -106, -37], "600 K": [-412, -256, -176, -65], "900 K": [-223, -372, -230, -91]}}, "conductivity_over_relaxation_time_1e18_per_ohm_m_s": {"300 K": [0.22, 1.9, 11, 74], "600 K": [0.15, 1.4, 9.9, 72], "900 K": [0.14, 1.0, 8.8, 68]}, "conductivity_over_relaxation_time_by_axis_1e18_per_ohm_m_s": {"a": {"300 K": [0.25, 2.2, 13, 92], "600 K": [0.18, 1.6, 12, 90], "900 K": [0.16, 1.2, 11, 87]}, "c": {"300 K": [0.15, 1.2, 6.0, 38], "600 K": [0.096, 0.82, 5.4, 35], "900 K": [0.095, 0.57, 4.7, 32]}}, "undoped_seebeck_coefficient_microvolt_per_K": {"600 K": -303, "900 K": -208}, "undoped_seebeck_coefficient_with_scattering_by_density_of_states_microvolt_per_K": {"600 K": -576, "900 K": -362}, "undoped_seebeck_coefficient_by_axis_microvolt_per_K": {"a": {"600 K": -629, "900 K": -494}, "c": {"600 K": 228, "900 K": 239}}, "undoped_conductivity_over_relaxation_time_1e18_per_ohm_m_s": {"600 K": 0.0037, "900 K": 0.077}, "undoped_conductivity_over_relaxation_time_by_axis_1e18_per_ohm_m_s": {"a": {"600 K": 0.0035, "900 K": 0.07}, "c": {"600 K": 0.0043, "900 K": 0.09}}, "undoped_carriers_of_each_sign_per_cm3": {"600 K": 1.7e+16, "900 K": 4.8e+17}, "fermi_level_above_the_conduction_band_bottom_eV": {"300 K": [0.0, 0.11, 0.23, 0.43], "600 K": [-0.09, 0.04, 0.19, 0.42], "900 K": [-0.23, -0.06, 0.13, 0.4]}, "conductivity_mass_in_electron_masses": {"300 K": [0.13, 0.15, 0.26, 0.38], "600 K": [0.19, 0.21, 0.29, 0.39], "900 K": [0.27, 0.28, 0.32, 0.41]}, "seebeck_mass_in_electron_masses": {"300 K": [0.13, 0.19, 0.88, 1.4], "600 K": [0.32, 0.42, 0.93, 1.4], "900 K": [0.71, 0.76, 1.0, 1.4]}, "highest_power_factor_over_relaxation_time_1e10_W_per_m_K2_s": {"300 K": 16, "600 K": 50, "900 K": 89}, "doping_at_that_power_factor_per_cm3": {"300 K": 3e+20, "600 K": 5e+20, "900 K": 7e+20}, "seebeck_coefficient_at_that_power_factor_microvolt_per_K": {"300 K": -76, "600 K": -112, "900 K": -132}, "with_a_coefficient_of_at_least_100_microvolt_per_K": {"highest_power_factor_over_relaxation_time_1e10_W_per_m_K2_s": {"300 K": 15}, "doping_at_that_power_factor_per_cm3": {"300 K": 1e+20}, "seebeck_coefficient_at_that_power_factor_microvolt_per_K": {"300 K": -100}}, "gap_of_these_bands_eV": 0.71}, "structure": {"cell": {"a": 4.115, "c": 12.682}, "sites": [["K", "2b", "1/3", "2/3", 0], ["Sn", "2a", 0, 0, 0.2181], ["As", "2b", "1/3", "2/3", 0.3221]], "relaxed_in": "r²SCAN+rVV10", "starting_structure": "a measured one from the Crystallography Open Database"}, "ground_state": {"method": "r²SCAN+rVV10", "program": "dft", "energy_above_hull_meV_per_atom": 0, "magnetic_order": "none"}, "notes_on_the_results": {"notes": ["The undoped crystal's own electrons and holes change the coefficient by 10 μV/K or more up to 10¹⁸ per cm³ at 900 K, and the second set's often at heavier doping and lower temperature too. Those values hang on the gap, and on giving electrons and holes the same relaxation time. r²SCAN usually makes a gap too narrow. HSE06 gives these bands a gap of 0.87 eV.", "The bands have a gap of 0.71 eV, against a gap of 0.76 eV without spin–orbit coupling.", "The sums count the calculated bands' states within 1.2 eV of the band edges, with BoltzTraP2's limit on the Fermi function's argument (fd._FD_XMAX) set to 60. For the second set, our script finds the mean squared velocity at each energy in bins of 0.005 meV, on up to eight randomly shifted k-meshes.", "BoltzTraP2 interpolated the bands from 331 k-points that symmetry leaves distinct, and misses further points near the edges by about 1 meV. The crystal's lattice planes lie up to 12.7 Å apart, so each k-point near a band edge was put on a line of 12 across the zone, at right angles to those planes. As a check, the sums were repeated with lines of half as many, and with a Fourier series that is smoother from one line to the next, each time with other random shifts. That changes the given tables of Seebeck coefficients and conductivities by 3% or less, with a coefficient's size taken as at least 86 μV/K and at most 500.", "The undoped values hang on the gap, and the coefficient above all on the assumption that electrons and holes have the same relaxation time. At 600 K they hold only for a perfect crystal, since a real one's defects can outnumber so few carriers. At 300 K so few carriers cross the gap that they aren't given.", "The highest power factor is sought among the dopings of 10¹⁷ to 10²¹ per cm³ that give the coefficient the carriers' own sign, and leave the Fermi level within 0.5 eV of the gap. At 300 K its coefficient is under 100 μV/K in size, so the carriers' own conduction of heat would leave a poor thermoelectric.", "The remaining notes are on the crystal's structure and ground state.", "At its size, the gap in r²SCAN+rVV10 is typically 20 to 40% too narrow, by our tests, and can be under half the real one."]}, "run_times": {"this_property": ["r²SCAN single point, 2 runs (6 atoms): 7 s (72 k-points) and 8 s (243 k-points) on 4 vCPUs (AMD EPYC).", "r²SCAN single point with band energies, 2 runs (6 atoms, 192 k-points): 9 s (bands at 13 k-points) and 16 s (bands at 87 k-points) on 4 vCPUs (AMD EPYC).", "r²SCAN+SOC single point with band energies, 3 runs (6 atoms, 147 k-points): from 9 s (bands at 24 k-points) to 18 s (bands at 86 k-points) on 16 vCPUs (AMD EPYC), summing to 38 s.", "r²SCAN+SOC single point with band energies (6 atoms, 147 k-points, bands at 13 k-points): 20 s on 4 vCPUs (AMD EPYC).", "r²SCAN+SOC single point with band energies (6 atoms, 147 k-points, bands at 206 k-points): 2.8 min on 4 vCPUs (Intel Xeon).", "BoltzTraP2, band interpolation and Boltzmann transport, 3 runs (6 atoms, 16 bands): from 45 s to 62 s (both of those: 331 irreducible k-points) on 4 vCPUs (AMD EPYC), summing to 2.7 min.", "Together these used 36 vCPU-minutes."]}}